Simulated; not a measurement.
{"formula": "MnCoNiSn", "space_group": "F-43m", "property": "relaxed structure and formation energy", "method": {"name": "r²SCAN", "program": "dft", "known_error": "On magnetic metals in our tests, it missed measured formation enthalpies by 0.08 eV per atom and volumes by 2% on average. Its competing phases and elements may have used one too. Put on one zero, their energies agreed within 0.13 meV per atom in nine of ten, but about one magnetic run in fifty ended in another state."}, "notes": ["A learned potential took the relaxation's first steps, and DFT finished it. No distortion of lower symmetry was looked for, except any that an order of spins or orbitals brings, so the crystal may be unstable against one.", "The values with spin–orbit coupling rest on a further run, with no atom moved and the spins started along c. All the others leave it out.", "The hull is built from a list of measured and predicted phases of these elements, in the same method. Most of those were relaxed by a learned potential and then loosely by DFT, which in a few left the potential's cell as it was.", "In our tests the cohesive energies of 22 transition metals missed by 0.4 eV per atom on average, and a compound carries its elements' errors in proportion.", "The states at the Fermi level are averaged over about 0.1 eV.", "Our list of phases has no other structure of this formula, so none was compared.", "The relaxed crystal is itself among the listed phases, one from the Materials Project.", "r²SCAN puts the magnetic metals Cr, Fe and Co too low in energy beside many of their compounds, so one that has been made can seem unstable, most of all where that element is among its competing phases. In our tests, the formation energies of CoSb, Co₂P, Zr₂Co, HfCo₂, FeGe, FeSi and Cr₃Si lay about 0.1 to 0.2 eV per atom above measured ones, but those of Pt's alloys with Cr or Fe (CrPt₃, FePt, FePt₃ and Fe₃Pt) lay about as far below. r²SCAN puts grey tin, the reference for Sn, about 0.1 eV per atom too far below white tin, the metal (against the real difference in Mehl et al., arXiv:2010.07168). So a metal's formation energy can be about 0.1 eV too high for each Sn atom, as our fit to measured intermetallics also finds, with a wide scatter. That changes its energy above the hull only where elemental Sn is a competing phase.", "r²SCAN can give a metal moments that are too large, or that the real one lacks, and can choose the wrong order."], "values": {"formation_energy_eV_per_atom": -0.217, "energy_above_hull_meV_per_atom": 0, "cohesive_energy_eV_per_atom": 4.18, "band_gap_eV": 0.0, "states_at_fermi_level_per_eV_per_atom": 0.22, "unenhanced_sommerfeld_coefficient_mJ_per_K2_per_mol_of_atoms": 0.53, "density_g_per_cm3": 8.79, "volume_Å3_per_atom": 13.75, "magnetic_order": "ferromagnetic", "kind_of_order_is_decided_in_this_method": true, "net_moment_μB_per_formula_unit": 5.97, "formation_energy_with_spin_orbit_eV_per_atom": -0.215, "band_gap_with_spin_orbit_eV": 0.0, "states_at_fermi_level_with_spin_orbit_per_eV_per_atom": 0.23, "dimensions_of_bonding": 3, "is_polar": false, "nearest_neighbours_Å": {"Co–Sn": 2.61, "Mn–Co": 2.61, "Mn–Ni": 2.61}, "neighbours": {"Mn": "4 Co at 2.61 Å, 4 Ni at 2.61 Å and 6 Sn at 3.02 Å", "Co": "4 Mn at 2.61 Å, 4 Sn at 2.61 Å and 6 Ni at 3.02 Å", "Ni": "4 Mn at 2.61 Å, 4 Sn at 2.61 Å and 6 Co at 3.02 Å", "Sn": "4 Co at 2.61 Å, 4 Ni at 2.61 Å and 6 Mn at 3.02 Å"}, "lowest_mixture_of_other_formulas": [{"formula": "Co2MnSn", "space_group": "Fm-3m", "share_of_atoms": 0.365, "formation_energy_eV_per_atom": -0.132, "structure_is_from": "the Materials Project"}, {"formula": "Ni6Sn5", "space_group": "C2/c", "share_of_atoms": 0.349, "formation_energy_eV_per_atom": -0.226, "structure_is_from": "our own calculations"}, {"formula": "Mn8Co3Ni5", "space_group": "Pm-3m", "share_of_atoms": 0.191, "formation_energy_eV_per_atom": -0.282, "structure_is_from": "our own calculations"}, {"formula": "Mn2Co", "space_group": "I4/mmm", "share_of_atoms": 0.095, "formation_energy_eV_per_atom": -0.227, "structure_is_from": "our own calculations"}], "energy_above_that_mixture_meV_per_atom": -14}, "measured": ["Measured: saturation moment per atom 1.2 μB (5 K, magnetisation isotherm to 50 kOe)."], "structure": {"cell": {"a": 6.037}, "sites": [["Mn", "4a", 0, 0, 0], ["Co", "4c", 0.25, 0.25, 0.25], ["Ni", "4d", 0.75, 0.75, 0.75], ["Sn", "4b", 0.5, 0.5, 0.5]], "relaxed_in": "r²SCAN", "before_relaxation": {"source": "a calculated one from the Materials Project", "space_group": "F-43m", "cell": {"a": 6.025}, "sites": [["Mn", "4a", 0, 0, 0], ["Co", "4c", 0.25, 0.25, 0.25], ["Ni", "4d", 0.75, 0.75, 0.75], ["Sn", "4b", 0.5, 0.5, 0.5]]}}, "notes_on_the_results": {"notes": ["The formation energy is relative to antiferromagnetic δ-Mn (lower in r²SCAN than its usual form), ferromagnetic fcc Co (lower in r²SCAN than its usual form), ferromagnetic fcc Ni and grey Sn."]}, "run_times": {"relaxation_and_ground_state": ["The learned potential PET-OMat, first guess at the structure, which DFT may not use (4 atoms): 7 s on 4 vCPUs (Intel Xeon).", "r²SCAN single point, 11 runs (spin-polarised): from 4 s (4 atoms, 9×9×9 k-mesh, light settings) to 1.7 min (16 atoms, 256 k-points, light settings) on 4 vCPUs, summing to 5.9 min.", "r²SCAN single point, 2 runs (16 atoms, 256 k-points, spin-polarised, light settings): 9 to 15 s each on 16 vCPUs (AMD EPYC).", "r²SCAN relaxation, 2 runs (spin-polarised, 5 steps): 11 s (4 atoms, 9×9×9 k-mesh) and 52 s (8 atoms, 392 k-points) on 4 vCPUs (Intel Xeon).", "r²SCAN relaxation, 2 runs (spin-polarised): 10 s (4 atoms, 16×16×16 k-mesh, 4 steps) and 46 s (16 atoms, 180 k-points, 6 steps) on 16 vCPUs.", "r²SCAN single point (4 atoms, 9×9×9 k-mesh, spin-polarised, light settings): 6 s on 4 vCPUs (AMD EPYC 9R45).", "r²SCAN single point with band energies (4 atoms, 16×16×16 k-mesh, bands at 132 k-points, spin-polarised): 34 s on 4 vCPUs (Intel Xeon Platinum 8488C).", "r²SCAN single point with band energies (4 atoms, 16×16×16 k-mesh, bands at 11 k-points, spin-polarised): 7 s on 16 vCPUs (AMD EPYC).", "r²SCAN single point with density of states (4 atoms, 14×14×14 k-mesh, spin-polarised): 6 s on 16 vCPUs (AMD EPYC).", "r²SCAN+SOC single point with density of states (4 atoms, 14×14×14 k-mesh): 7.0 min on 4 vCPUs (Intel Xeon 6975P-C).", "Together these used 84 vCPU-minutes."]}}